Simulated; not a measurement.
{"formula": "Sc6SbP2S3", "space_group": "C2/m", "property": "electric field gradients and quadrupole couplings", "method": {"name": "r²SCAN", "program": "dft", "known_error": "In our tests on 74 crystals, 83 quadrupole couplings of various elements lay typically 10% from the measured ones, and within 25% four times in five, though small ones can be far off."}, "notes": ["The gradients are for atoms at rest. Vzz is the tensor's principal value of largest size. A coupling is the size of eQVzz/h, for the isotope's tabulated quadrupole moment Q (Stone, IAEA, INDC(NDS)-0833, 2021). A site's number counts its element's sites in the structure's order.", "Spin–orbit coupling is left out, which can move the gradients at and beside Sb. In our tests it moved some heavy elements' by next to nothing, and Bi's in Bi₂Se₃ by over half."], "caution": "Some of these results are doubtful; see the notes after them.", "structure": {"cell": {"a": 16.542, "b": 3.78, "c": 7.637, "beta": 103.09}, "sites": [["Sc", "4i", 0.1708, 0, 0.5784], ["Sc", "4i", 0.175, 0, 0.1014], ["Sc", "4i", 0.4957, 0, 0.7264], ["Sb", "2a", 0, 0, 0], ["P", "4i", 0.3324, 0, 0.6638], ["S", "2c", 0, 0, 0.5], ["S", "4i", 0.3352, 0, 0.1668]], "relaxed_in": "r²SCAN", "starting_structure": "a calculated one from the Alexandria database"}, "values": {"sites": {"Sc1": {"Vzz_1e21_V_per_m2": 0.31, "asymmetry": 0.51, "isotope": "45Sc", "quadrupole_coupling_size_MHz": 1.63, "highest_NQR_line_MHz": 0.34}, "Sc2": {"Vzz_1e21_V_per_m2": -1.09, "asymmetry": 0.34, "isotope": "45Sc", "quadrupole_coupling_size_MHz": 5.79, "highest_NQR_line_MHz": 1.23}, "Sc3": {"Vzz_1e21_V_per_m2": 1.15, "asymmetry": 0.11, "isotope": "45Sc", "quadrupole_coupling_size_MHz": 6.13, "highest_NQR_line_MHz": 1.31}, "Sb": {"Vzz_1e21_V_per_m2": 2.76, "asymmetry": 0.32, "Vzz_axis": "along b", "isotope": "121Sb", "quadrupole_coupling_size_MHz": 36.3, "highest_NQR_line_MHz": 10.7}, "P": {"Vzz_1e21_V_per_m2": 0.3, "asymmetry": 0.24}, "S1": {"Vzz_1e21_V_per_m2": -1.7, "asymmetry": 0.86, "isotope": "33S", "quadrupole_coupling_size_MHz": 2.85, "highest_NQR_line_MHz": 1.59}, "S2": {"Vzz_1e21_V_per_m2": -1.29, "asymmetry": 0.43, "isotope": "33S", "quadrupole_coupling_size_MHz": 2.17, "highest_NQR_line_MHz": 1.12}}}, "ground_state": {"method": "r²SCAN", "program": "dft", "energy_above_hull_meV_per_atom": 52, "magnetic_order": "none"}, "notes_on_the_results": {"notes": ["By Löwdin's projections, Sb's p orbital along the axis of Vzz holds 1.32 electrons, and the two across it 1.37 each on average. These counts move charge from anions to cations, so they compare only between sites with like neighbours, and to about 0.03 electron. In our tests an imbalance of under 0.2 electron followed the gradient poorly.", "At Sc1, Sc2, Sc3, P, S1 and S2, a coarser mesh of k-points may change the gradient by up to a quarter, or by 0.04 × 10²¹ V/m² where it is small.", "Where the asymmetry is near 1, Vzz's sign and axis say little."]}, "run_times": {"this_property": ["r²SCAN single point with electric field gradients, 2 runs (12 atoms): 20 s (450 k-points) and 23 s (972 k-points) on 16 vCPUs (AMD EPYC).", "r²SCAN single point (12 atoms, 450 k-points): 26 s on 16 vCPUs (AMD EPYC).", "Together these used 18 vCPU-minutes."]}}